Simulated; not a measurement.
{"formula": "Tl3Sc(PO4)2", "space_group": "P-3m1", "property": "effective masses", "method": {"name": "r²SCAN without spin–orbit coupling or phonons, as the bare bands' conductivity masses, averaged over each edge's carriers at 300 K", "program": "The DFT code and BoltzTraP2 26.3.1"}, "notes": ["A carrier's mass is the harmonic mean over directions.", "The distance to the next band is the least at one k-point, among the states within 0.1 eV of the edge.", "Spin–orbit coupling on its heavy atoms can change the masses markedly.", "The remaining notes are on the crystal's structure and ground state.", "The gap in r²SCAN is typically 20 to 30% too narrow, by our tests.", "With spin–orbit coupling a gap in r²SCAN is usually too narrow, so it needn't be nearer the real one than the gap without."], "caution": "Some of these results are doubtful; see the notes after them.", "structure": {"cell": {"a": 5.493, "c": 8.17}, "sites": [["Tl", "1a", 0, 0, 0], ["Tl", "2d", "1/3", "2/3", 0.2245], ["Sc", "1b", 0, 0, 0.5], ["P", "2d", "1/3", "2/3", 0.7103], ["O", "2d", "1/3", "2/3", 0.8972], ["O", "6i", 0.1799, 0.8201, 0.6477]], "relaxed_in": "r²SCAN", "starting_structure": "a calculated one, made by putting other elements into a structure from the Materials Project or the Crystallography Open Database and relaxing it with the learned potential PET-OMat"}, "values": {"electron_mass_mₑ": 0.65, "electron_masses_by_direction_mₑ": {"in the ab plane": 0.63, "along c": 0.72}, "electron_density_of_states_mass_mₑ": 1.4, "effective_density_of_conduction_states_at_300_K_per_cm3": 4e+19, "conduction_bottom_at": "L", "distance_to_the_next_conduction_band_eV": 0.68, "hole_mass_mₑ": 5.3, "hole_masses_by_direction_mₑ": {"in the ab plane": 6.6, "along c": 3.8}, "hole_density_of_states_mass_mₑ": 17, "effective_density_of_valence_states_at_300_K_per_cm3": 1.8e+21, "valence_top_at": "M", "distance_to_the_next_valence_band_eV": 0.0}, "ground_state": {"method": "r²SCAN", "program": "dft", "energy_above_hull_meV_per_atom": 25, "magnetic_order": "none"}, "notes_on_the_results": {"notes": ["HSE06 puts the valence top at H, so the holes' masses may differ from these.", "With spin–orbit coupling the conduction bottom is at Γ, so the electrons' masses may differ from these."], "on_the_method": {"known_error": "We have no test on bands as narrow as its holes', whose masses depend strongly on the functional, and whose real carriers often hop as small polarons."}}, "run_times": {"this_property": ["r²SCAN single point with band energies, 2 runs (14 atoms, 75 k-points): 5 s (bands at 1 k-point) and 12 s (bands at 38 k-points) on 4 vCPUs.", "r²SCAN single point with band energies, 4 runs (14 atoms, 75 k-points): from 8 s (bands at 232 k-points) to 15 s (bands at 320 k-points) on 16 vCPUs (Intel Xeon), summing to 46 s.", "BoltzTraP2, band interpolation and Boltzmann transport (14 atoms, 8 bands, 494 irreducible k-points): 7 s on 4 vCPUs (AMD EPYC).", "Together these used 14 vCPU-minutes."]}}